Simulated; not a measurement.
{"formula": "Y3BiTe2", "space_group": "Immm", "property": "optical response and colour of a metal", "method": {"name": "r²SCAN+rVV10", "program": "dft", "known_error": "In our tests on 21 metals, its reflectance near 633 nm missed the measured one by 4 percentage points in the median, but by 19 to 28 in copper, TiN and AuAl₂, and in an earlier test by 38 in VN."}, "notes": ["The spectrum is that of independent particles, without local fields or spin–orbit coupling. The free electrons' damping isn't calculated, but taken as 0.1 eV. The transitions between bands are smeared by 0.1 eV, and their lifetimes, which would smooth peaks and dips, are left out.", "A reflectance is a flat surface's at normal incidence, and the colour is that of its mirror reflection in daylight. They and ε are means over polarisations. The film is free-standing and has that mean ε, and the sunlight is AM1.5G. The sphere is far smaller than the wavelength, and a value for a range is a mean over photon energy.", "The lowest plasmon is taken as the first energy at which ε₁ rises through zero with an ε₂ under 2, or under 5 if that zero is sharp. The strongest peak of energy loss can lie far higher."], "values": {"unscreened_plasma_energy_of_free_electrons_eV": 4.71, "least_unscreened_plasma_energy_over_polarisations_eV": 4.43, "polarisation_of_plasmon_and_onset": "none, as they are those of the mean ε", "lowest_plasmon_eV": 1.53, "interband_onset_eV": null, "width_of_clear_window_above_plasmon_eV": 0.0, "reflectance_percent": {"450 nm": 30, "550 nm": 26, "633 nm": 22, "650 nm": 21}, "permittivity_at_633_nm": {"ε1": 4.8, "ε2": 4.2}, "interband_ε2": {"0.5 eV": 7.9, "0.75 eV": 2.2, "1 eV": 1.3, "1.25 eV": 1.3, "1.5 eV": 1.5, "2 eV": 4.1, "3 eV": 7.6, "5 eV": 10}, "colour_CIELAB": {"L*": 58, "a*": -3, "b*": -6, "C*": 7}, "sunlight_absorbed_by_an_opaque_piece_percent": 55, "daylight_through_a_10_nm_film_percent": 57, "width_of_hyperbolic_range_eV": 0.0, "absorption_of_a_small_sphere_in_water_um2_per_um3": {"400 to 700 nm": 13, "700 to 1350 nm": 21}, "mean_interband_ε2_from_800_to_2500_nm": 2.1}, "structure": {"cell": {"a": 4.393, "b": 6.191, "c": 13.088}, "sites": [["Y", "2a", 0, 0, 0], ["Y", "4i", 0, 0, 0.3333], ["Bi", "2d", 0.5, 0, 0.5], ["Te", "4j", 0.5, 0, 0.1665]], "relaxed_in": "r²SCAN+rVV10", "starting_structure": "a calculated one from the Alexandria database"}, "ground_state": {"method": "r²SCAN+rVV10", "program": "dft", "energy_above_hull_meV_per_atom": 14, "magnetic_order": "none"}, "notes_on_the_results": {"notes": ["The free electrons' plasma energy is 4.71 eV (4.8 along a, 4.9 along b and 4.4 along c). With the transitions between bands, the lowest plasmon lies at 1.53 eV, where the mean ε₁ rises through zero and ε₂, with the free electrons' part, is 2.2. With such a loss a zero counts only if its width is under a fifth of its energy, and this one's width is 0.24 eV, which depends on the assumed damping. By axis, the lowest plasmons are: 1.51 eV along a, 1.52 eV along b and 1.55 eV along c.", "Up to 8 eV, the mean ε₂ of the transitions between bands has local peaks of 10 at 4.8 eV and 6.4 at 7.6 eV. It is already over 1 at 0.3 eV, the lowest energy that is looked at, so no onset is given. It is over 1 at the plasmon, so no clear window, in which it would stay under 1, opens there.", "At 633 nm, depending on the polarisation, it reflects 24% along a, 20% along b and 22% along c, a contrast of 4 points.", "Between 0.5 and 5 eV, a small sphere of it in water absorbs with its most prominent peak at 1.36 eV, where its cross-section for each volume is 65 μm² per μm³ and ε is −3.2 + 2.1i for the polarisation that absorbs most. The sphere's plasmon needs ε₁ near −3.5 and a small ε₂.", "From 5.82 eV to 6.26 eV, ε₁ is negative for one polarisation and positive for another, and that is the widest of several such stretches. But to count as hyperbolic it has to be larger in size than ε₂ in both, and no such range is 0.05 eV wide. Within that stretch it comes nearest at 6.10 eV, where ε is −0.72 + 8.1i along a, −0.47 + 8.3i along b and 0.72 + 8.3i along c."]}, "run_times": {"this_property": ["r²SCAN+rVV10 single point with independent-particle optics (6 atoms, 320 k-points, 64 empty bands, k·p interpolation between the k-points): 25 min on 4 vCPUs (AMD EPYC)."]}}